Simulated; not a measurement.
{"formula": "Cd2GeS4", "space_group": "I-42m", "property": "orbital make-up of the electronic states", "method": {"name": "r²SCAN+rVV10, with Löwdin's projections of the states", "program": "our DFT code", "known_error": "In our tests on 61 crystals, our DFT code and VASP agreed within 0.05 eV on a centre and 1 point on a share nine times in ten, but another choice of orbitals often changes a share by 10 to 60% of itself, and typically moves a centre by 0.1 eV, or by 0.3 for an early metal's d and 0.7 for a metal's p."}, "notes": ["Our DFT code projects the states on free atoms' orbitals, made orthogonal by Löwdin's method, and our own script averages over energy, so counts and shares are approximate.", "A shell's centre is the mean energy of the middle 80% of its filled states, over all its element's atoms, and its marks are the means around their 10% and 90% points. Its count includes its share of the bonds, so a formally empty shell has one too.", "In our tests against measurement (in arXiv:1505.05245 and arXiv:2007.11150), r²SCAN put the d states of Zn and Cd 1.6 to 3.2 eV too high.", "Energies are from the valence-band top, and states are counted down to −17 eV. A shell may have gaps between its marks, so its centre is a mean and needn't be a level. Weight in a distant band can pull a mark far out, and the centre too.", "The shares of the highest filled and the lowest empty state are means over any states that are degenerate with them. Those within 0.3 eV can differ, since a flatter band nearby can outweigh that state.", "The remaining notes are on the crystal's structure and ground state.", "The gap in r²SCAN+rVV10 is typically 20 to 30% too narrow, by our tests."], "caution": "Some of these results are doubtful; see the notes after them.", "structure": {"cell": {"a": 5.934, "c": 9.846}, "sites": [["Cd", "4d", 0, 0.5, 0.25], ["Ge", "2a", 0, 0, 0], ["S", "8i", 0.2329, 0.2329, 0.1065]], "relaxed_in": "r²SCAN+rVV10", "starting_structure": "a calculated one, made by putting other elements into a structure from the Materials Project or the Crystallography Open Database and relaxing it with the learned potential PET-OMat"}, "values": {"filled_shells": {"Cd 4d": {"electrons_per_atom": 10.0, "centre_eV": -7.47, "lower_mark_eV": -7.8, "upper_mark_eV": -6.8}, "Ge 4s": {"electrons_per_atom": 1.2, "centre_eV": -9.93, "lower_mark_eV": -13.8, "upper_mark_eV": -6.2}, "Ge 4p": {"electrons_per_atom": 2.2, "centre_eV": null, "lower_mark_eV": null, "upper_mark_eV": -2.4}, "S 3p": {"electrons_per_atom": 4.9, "centre_eV": -1.95, "lower_mark_eV": -5.3, "upper_mark_eV": -0.4}}, "shares_within_0.3_eV_of_the_valence_band_top_percent": {"S 3p": 94, "Cd 4d": 3, "the rest": 3}, "shares_within_0.3_eV_of_the_conduction_band_bottom_percent": {"S 3p": 21, "Ge 4s": 11, "the rest": 67}, "shares_of_the_highest_filled_state_percent": {"S 3p": 95, "Cd 4d": 3, "the rest": 2}, "shares_of_the_lowest_empty_state_percent": {"S 3p": 17, "Ge 4s": 10, "the rest": 73}}, "ground_state": {"method": "r²SCAN+rVV10", "program": "our DFT code", "energy_above_hull_meV_per_atom": 6, "magnetic_order": "none"}, "notes_on_the_results": {"notes": ["Part of Ge 4p lies far down, among the s bands, which pull its lower mark down to −12.3 eV, and can pull its centre too, which comes out at −6.16 eV, so neither is given as a value.", "The rest of the states lies in shells that aren't named, such as most elements' outer s, or in no orbital, as between the atoms. At the conduction-band bottom it is so large that the named shells are a poor description. Most metals' empty p shells aren't projected on, so their neighbours' counts and shares take in part of that weight."]}, "run_times": {"this_property": ["Our DFT code, r²SCAN+rVV10 single point with density of states (7 atoms, 5×5×5 k-mesh, 11×11×11 k-mesh for the density of states): 16 s on 16 vCPUs (Intel Xeon)."]}}